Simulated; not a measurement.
{"formula": "La2Ir4AlGe3", "space_group": "P-4m2", "property": "electric field gradients and quadrupole couplings", "method": {"name": "r²SCAN", "program": "dft", "known_error": "These runs use's own PAW data, which differ from the ground state's."}, "notes": ["The gradients are for atoms at rest. Vzz is the tensor's principal value of largest size. A coupling is the size of eQVzz/h, for the isotope's tabulated quadrupole moment Q (Stone, IAEA, INDC(NDS)-0833, 2021). A site's number counts its element's sites in the structure's order.", "Spin–orbit coupling is left out, which can move the gradients at and beside Ir. In our tests it moved some heavy elements' by next to nothing, and Bi's in Bi₂Se₃ by over half."], "caution": "Some of these results are doubtful; see the notes after them.", "structure": {"cell": {"a": 4.239, "c": 10.389}, "sites": [["La", "2g", 0, 0.5, 0.2519], ["Ir", "1a", 0, 0, 0], ["Ir", "1b", 0.5, 0.5, 0], ["Ir", "2g", 0, 0.5, 0.632], ["Al", "1c", 0.5, 0.5, 0.5], ["Ge", "1d", 0, 0, 0.5], ["Ge", "2g", 0, 0.5, 0.872]], "relaxed_in": "r²SCAN", "starting_structure": "a calculated one from the Alexandria database"}, "values": {"sites": {"La": {"Vzz_1e21_V_per_m2": 4.46, "asymmetry": 0.06, "isotope": "139La", "quadrupole_coupling_size_MHz": 22.2, "highest_NQR_line_MHz": 4.75}, "Ir1": {"Vzz_1e21_V_per_m2": 8.29, "asymmetry": 0.0, "Vzz_axis": "along c", "isotope": "191Ir", "quadrupole_coupling_size_MHz": 163, "highest_NQR_line_MHz": 81.7}, "Ir2": {"Vzz_1e21_V_per_m2": 6.99, "asymmetry": 0.0, "Vzz_axis": "along c", "isotope": "191Ir", "quadrupole_coupling_size_MHz": 138, "highest_NQR_line_MHz": 69.0}, "Ir3": {"Vzz_1e21_V_per_m2": 15.0, "asymmetry": 0.14, "Vzz_axis": "at right angles to c", "isotope": "191Ir", "quadrupole_coupling_size_MHz": 296, "highest_NQR_line_MHz": 148}, "Al": {"Vzz_1e21_V_per_m2": -0.99, "asymmetry": 0.0, "isotope": "27Al", "quadrupole_coupling_size_MHz": 3.49, "highest_NQR_line_MHz": 1.05}, "Ge1": {"Vzz_1e21_V_per_m2": -3.51, "asymmetry": 0.0, "isotope": "73Ge", "quadrupole_coupling_size_MHz": 16.6, "highest_NQR_line_MHz": 2.77}, "Ge2": {"Vzz_1e21_V_per_m2": -4.4, "asymmetry": 0.09, "isotope": "73Ge", "quadrupole_coupling_size_MHz": 20.9, "highest_NQR_line_MHz": 3.47}}}, "ground_state": {"method": "r²SCAN", "program": "dft", "energy_above_hull_meV_per_atom": 27, "magnetic_order": "none"}, "notes_on_the_results": {"notes": ["By Löwdin's projections in the DFT code, Ir1's d orbitals hold 8.07 electrons, and dxy + dx²−y² − (dxz + dyz)/2 − dz² is −0.20, with z along the axis of Vzz; Ir2's d orbitals hold 8.07 electrons, and dxy + dx²−y² − (dxz + dyz)/2 − dz² is −0.18, with z along the axis of Vzz; Ir3's d orbitals hold 8.17 electrons, and dxy + dx²−y² − (dxz + dyz)/2 − dz² is −0.05, with z along the axis of Vzz. These counts move charge from anions to cations, so they compare only between sites with like neighbours, and to about 0.03 electron. A positive imbalance makes Vzz more positive, but uneven p orbitals, which aren't counted, often outweigh it.", "The gradient at Ir1, Ir2 and Ir3 is less sure than the known error says.", "At La, Al, Ge1 and Ge2, a coarser mesh of k-points may change the gradient by up to a quarter, or by 0.04 × 10²¹ V/m² where it is small."]}, "run_times": {"this_property": ["r²SCAN single point with electric field gradients (10 atoms, 2,250 k-points): 4.3 min on 4 vCPUs (Intel Xeon).", "r²SCAN single point with electric field gradients on a coarser k-mesh as a check (10 atoms, 968 k-points): 3.1 min on 4 vCPUs (Intel Xeon).", "r²SCAN single point (10 atoms, 486 k-points): 32 s on 4 vCPUs (AMD EPYC).", "Together these used 32 vCPU-minutes."]}}